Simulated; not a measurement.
{"formula": "Ba2SrAu3", "space_group": "P-3m1", "property": "electric field gradients and quadrupole couplings", "method": {"name": "r²SCAN", "program": "dft", "known_error": "These runs use's own PAW data, which differ from the ground state's."}, "notes": ["The gradients are for atoms at rest. Vzz is the tensor's principal value of largest size. A coupling is the size of eQVzz/h, for the isotope's tabulated quadrupole moment Q (Stone, IAEA, INDC(NDS)-0833, 2021). A site's number counts its element's sites in the structure's order.", "Spin–orbit coupling is left out, which can move the gradients at and beside Au. In our tests it moved some heavy elements' by next to nothing, and Bi's in Bi₂Se₃ by over half."], "caution": "Some of these results are doubtful; see the notes after them.", "values": {"sites": {"Ba1": {"Vzz_1e21_V_per_m2": 0.53, "asymmetry": 0.0, "isotope": "137Ba", "quadrupole_coupling_size_MHz": 3.03, "highest_NQR_line_MHz": 1.51}, "Ba2": {"Vzz_1e21_V_per_m2": 0.26, "asymmetry": 0.0, "isotope": "137Ba", "quadrupole_coupling_size_MHz": 1.51, "highest_NQR_line_MHz": 0.755}, "Ba3": {"Vzz_1e21_V_per_m2": 0.04}, "Sr": {"Vzz_1e21_V_per_m2": -0.22, "asymmetry": 0.0, "isotope": "87Sr", "quadrupole_coupling_size_MHz": 1.59, "highest_NQR_line_MHz": 0.265}, "Au1": {"Vzz_1e21_V_per_m2": 6.19, "asymmetry": 0.0, "Vzz_axis": "along c (towards a neighbouring Ba)", "isotope": "197Au", "quadrupole_coupling_size_MHz": 81.9, "highest_NQR_line_MHz": 41.0}, "Au2": {"Vzz_1e21_V_per_m2": 2.27, "asymmetry": 0.0, "Vzz_axis": "along c (along its bonds to Ba and Sr)", "isotope": "197Au", "quadrupole_coupling_size_MHz": 30.1, "highest_NQR_line_MHz": 15.0}, "Au3": {"Vzz_1e21_V_per_m2": -7.76, "asymmetry": 0.0, "Vzz_axis": "along c (along its bonds to Ba and Sr)", "isotope": "197Au", "quadrupole_coupling_size_MHz": 103, "highest_NQR_line_MHz": 51.3}}}, "structure": {"cell": {"a": 5.562, "c": 13.624}, "sites": [["Ba", "1a", 0, 0, 0], ["Ba", "1b", 0, 0, 0.5], ["Ba", "2d", "1/3", "2/3", 0.1698], ["Sr", "2d", "1/3", "2/3", 0.6636], ["Au", "2c", 0, 0, 0.255], ["Au", "2d", "1/3", "2/3", 0.4165], ["Au", "2d", "1/3", "2/3", 0.9106]], "relaxed_in": "r²SCAN", "starting_structure": "a calculated one from the Alexandria database"}, "ground_state": {"method": "r²SCAN", "program": "dft", "energy_above_hull_meV_per_atom": 45, "magnetic_order": "none"}, "notes_on_the_results": {"notes": ["At Au1, a coarser mesh of k-points changes the gradient by 7%.", "At Au3, a coarser mesh of k-points changes the gradient by 8%.", "By Löwdin's projections in the DFT code, Au1's d orbitals hold 9.72 electrons, and dxy + dx²−y² − (dxz + dyz)/2 − dz² is 0.00, with z along the axis of Vzz; Au2's d orbitals hold 9.72 electrons, and dxy + dx²−y² − (dxz + dyz)/2 − dz² is 0.00, with z along the axis of Vzz; Au3's d orbitals hold 9.72 electrons, and dxy + dx²−y² − (dxz + dyz)/2 − dz² is 0.00, with z along the axis of Vzz. These counts move charge from anions to cations, so they compare only between sites with like neighbours, and to about 0.03 electron. A positive imbalance makes Vzz more positive, but uneven p orbitals, which aren't counted, often outweigh it.", "The gradient at Au1, Au2 and Au3 is less sure than the known error says. Those of linear gold(I) were 11 to 38% too small, and those of square-planar gold(III) up to 1.9 mm/s off, most of all where the measured one is near zero.", "At Ba1, Ba2, Ba3 and Sr, a coarser mesh of k-points may change the gradient by up to a quarter, or by 0.04 × 10²¹ V/m² where it is small.", "At Ba3 the asymmetry comes out as 0.00, and 137Ba's coupling and highest NQR line as 0.207 and 0.103 MHz. Only Vzz is given as a value, and it shows only that the gradient is near zero, since in a metal so small a one may be mostly the k-mesh's noise."]}, "run_times": {"this_property": ["r²SCAN single point with electric field gradients (12 atoms, 576 k-points): 48 s on 4 vCPUs (Intel Xeon).", "r²SCAN single point with electric field gradients on a coarser k-mesh as a check (12 atoms, 243 k-points): 37 s on 4 vCPUs (Intel Xeon).", "r²SCAN single point (12 atoms, 243 k-points): 35 s on 4 vCPUs (AMD EPYC).", "Together these used 8.0 vCPU-minutes."]}}